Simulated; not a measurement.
{"formula": "Fe2Ni8Si", "space_group": "C2/m", "property": "magnetic ground state among collinear orders", "method": {"name": "r²SCAN", "program": "dft", "known_error": "On metals of V to Ni other than oxides and halides in our tests, it told rightly whether a magnet has a net moment or is an antiferromagnet in 82 of 96, made strong magnets' net moments 14% too large on average, and gave moments to 13 of 22 that have no magnetic order. Its competing phases and elements may have used any of our builds. Put on one zero, their energies agreed within 0.13 meV per atom in nine of ten, but about one magnetic run in fifty ended in another state."}, "notes": ["The moments are spins alone, and a site's is that within a sphere whose radius is about 0.4 of its atom's shortest bond.", "A label such as Ni1 counts that element's sites, in the structure's order.", "Moments that are too large can reverse the polarisation's sign, as they do in iron.", "r²SCAN puts the magnetic metals Cr, Fe and Co too low in energy beside many of their compounds, so one that has been made can seem unstable, most of all where that element is among its competing phases.", "In our tests r²SCAN made most magnetic metals' net moments too large, a few by over half. A weak moment can be several times too large, and even a large one may not be real."], "caution": "Some of these results are doubtful; see the notes after them.", "structure": {"cell": {"a": 12.562, "b": 3.53, "c": 5.53, "beta": 105.4}, "sites": [["Fe", "4i", 0.2748, 0, 0.355], ["Ni", "4i", 0.0908, 0, 0.4487], ["Ni", "4i", 0.179, 0, 0.9099], ["Ni", "4i", 0.3632, 0, 0.8192], ["Ni", "4i", 0.4557, 0, 0.2726], ["Si", "2a", 0, 0, 0]], "relaxed_in": "r²SCAN", "starting_structure": "a calculated one from the Alexandria database"}, "values": {"magnetic_order": "ferromagnetic", "kind_of_order_is_decided_in_this_method": true, "net_moment_μB_per_formula_unit": 10.14, "magnetisation_T": 1.0, "site_moments_μB": {"Fe": 3.05, "Ni1": 0.67, "Ni2": 0.63, "Ni3": 0.54, "Ni4": 0.5, "Si": -0.03}, "spin_polarisation_at_fermi_level_percent": -48, "list_of_orders": [{"order": "parallel spins", "energy_meV_per_magnetic_atom": 0}, {"order": "spins opposed in none of the Fe–Fe pairs at 2.57 Å, none at 4.20 Å and half at 5.46 Å", "energy_meV_per_magnetic_atom": 7.4}, {"order": "spins opposed in none of the Fe–Fe pairs at 2.57 Å, none at 4.20 Å and all at 5.46 Å", "energy_meV_per_magnetic_atom": 12.8}, {"order": "spins opposed in none of the Fe–Fe pairs at 2.57 Å, all at 4.20 Å and none at 5.46 Å", "energy_meV_per_magnetic_atom": 33}, {"order": "spins opposed in all of the Fe–Fe pairs at 2.57 Å, none at 4.20 Å and none at 5.46 Å", "energy_meV_per_magnetic_atom": 58}]}, "ground_state": {"method": "r²SCAN", "program": "dft", "energy_above_hull_meV_per_atom": 66}, "notes_on_the_results": {"notes": ["By their coarse meshes of k-points, the list's energies can be several meV off.", "The polarisation is averaged over about 0.1 eV, and is negative since it favours the minority spin.", "This is the lowest state found from 15 collinear starts. The list's distances and energies, per magnetic atom, are from rougher runs with fewer k-points, on the structure relaxed from parallel spins. With the two compared states relaxed and with the full k-points, the best other state of short period (spins opposed in none of the pairs at 2.57 Å, none at 4.20 Å and all at 5.46 Å) lies 12.4 meV per magnetic atom higher. An order that turns over less often, as with two layers up and two down, or unevenly, as with one spin in four, lies closer to parallel spins, at +7.2 meV per magnetic atom with the full k-points, but isn't counted as the best other state. The list leaves out further states, from +43 up. The atoms that count as magnetic here are all of the Fe and 3/4 of the Ni."]}}